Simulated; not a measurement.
{"formula": "Mg30FeSnO32", "space_group": "P4/mmm", "property": "magnetic ground state among collinear orders", "method": {"name": "r²SCAN+U (U = 2.5 eV on Fe)", "program": "dft", "known_error": "On oxides and halides with a U in our tests, it told rightly whether a magnet has a net moment or is an antiferromagnet in 158 of 184, missed measured ordered moments by 0.3 μB on average, and gave an order to 10 of 11 that really have none. Its competing phases and elements may have used any of our builds. Put on one zero, their energies agreed within 0.13 meV per atom in nine of ten, but about one magnetic run in fifty ended in another state."}, "notes": ["The moments are spins alone, and a site's is that within a sphere whose radius is about 0.4 of its atom's shortest bond.", "A label such as O2 counts that element's sites, in the structure's order.", "The values with spin–orbit coupling rest on a further run, with no atom moved and the spins started along c. All the others leave it out.", "In our tests on oxides, the gap in r²SCAN with a U missed measured ones by 0.5 eV on average, and was about as often too wide as too narrow."], "caution": "Some of these results are doubtful; see the notes after them.", "values": {"magnetic_order": "antiferromagnetic", "kind_of_order_is_decided_in_this_method": true, "net_moment_μB_per_formula_unit": 0.0, "site_moments_μB": {"Fe": [3.3, -3.3], "O2": [0.04, -0.04], "O6": [0.04, -0.04]}, "with_spin_orbit": {"sizes_of_spin_moments_μB": {"Fe": 3.3}}, "without_it_on_the_same_k_points": {"sizes_of_spin_moments_μB": {"Fe": 3.3}}, "list_of_orders": [{"order": "the ground state's order (spins opposed in all of the Fe–Fe pairs at 8.49 Å and all at 8.52 Å)", "energy_meV_per_magnetic_atom": -4.1}, {"order": "spins opposed in all of the Fe–Fe pairs at 8.49 Å and half at 8.52 Å", "energy_meV_per_magnetic_atom": -4.0}, {"order": "spins opposed in all of the Fe–Fe pairs at 8.49 Å and none at 8.52 Å", "energy_meV_per_magnetic_atom": -4.0}, {"order": "spins opposed in none of the Fe–Fe pairs at 8.49 Å and all at 8.52 Å", "energy_meV_per_magnetic_atom": -0.3}, {"order": "parallel spins", "energy_meV_per_magnetic_atom": 0}]}, "structure": {"cell": {"a": 8.515, "c": 8.487}, "sites": [["Mg", "1a", 0, 0, 0], ["Mg", "1b", 0, 0, 0.5], ["Mg", "2e", 0, 0.5, 0.5], ["Mg", "2f", 0, 0.5, 0], ["Mg", "4j", 0.25, 0.25, 0], ["Mg", "4k", 0.2455, 0.2455, 0.5], ["Mg", "8s", 0.2492, 0, 0.2492], ["Mg", "8t", 0.2438, 0.5, 0.2457], ["Fe", "1c", 0.5, 0.5, 0], ["Sn", "1d", 0.5, 0.5, 0.5], ["O", "2g", 0, 0, 0.2495], ["O", "2h", 0.5, 0.5, 0.2304], ["O", "4i", 0, 0.5, 0.2479], ["O", "4l", 0.2482, 0, 0], ["O", "4m", 0.2465, 0, 0.5], ["O", "4n", 0.2396, 0.5, 0], ["O", "4o", 0.2297, 0.5, 0.5], ["O", "8r", 0.2506, 0.2506, 0.2503]], "relaxed_in": "r²SCAN+U (U = 2.5 eV on Fe)", "starting_structure": "a calculated one from the Materials Project"}, "ground_state": {"method": "r²SCAN+U", "program": "dft", "energy_above_hull_meV_per_atom": 65}, "notes_on_the_results": {"notes": ["By their coarse meshes of k-points, the list's energies can be several meV off.", "The lowest calculated mixture of competing phases rests on the fitted energy of Fe, with which that metal's compounds are usually off by 0.1 eV for each of its atoms, and seldom by over 0.3. Alloys and other metal-rich compounds of Fe are left out in r²SCAN+U, and one of them might lower the mixture.", "Spins are opposed in all of the Fe–Fe pairs at 8.49 Å and in all at 8.52 Å. The spins form alternating (111) layers, 4.9 Å apart. With its spins parallel, the net moment is 4.00 μB per formula unit, which counts the spin outside the spheres too.", "This is the lowest state found from seven collinear starts. The list's distances and energies, per Fe, are from rougher runs with fewer k-points, on the structure relaxed from parallel spins. With the full k-points, and relaxed only where that promised a gain, this state lies 4.0 meV per Fe below parallel spins. Relaxing this order promised next to no gain, so its structure is the one to which the parallel start relaxed. The list leaves out further states, from −0.2 up.", "The electrons with a U may settle in several states, and this is the lowest that a search found in this cell."]}}